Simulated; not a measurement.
{"formula": "YSc3O6", "space_group": "Ia-3", "property": "band gap under pressure", "method": {"name": "r²SCAN, from cells of slightly less and more volume with the shape and atoms relaxed, at 0 K", "program": "dft", "known_error": "In our tests of r²SCAN on nine mostly stiff crystals without moments, the gap's dE/d ln V was on average 1.0 eV from the measured one and its dE/dP 7 meV per GPa, though a soft crystal's error per GPa can be many times that."}, "notes": ["The remaining notes are on the crystal's structure and ground state.", "The gap in r²SCAN is typically 20 to 30% too narrow, by our tests."], "values": {"gap_slope_with_pressure_meV_per_GPa": 9.5, "gap_slope_with_log_volume_eV": -1.67, "least_direct_gap_slope_with_log_volume_eV": -1.87, "hydrostatic_bulk_modulus_GPa": 175}, "structure": {"cell": {"a": 10.032}, "sites": [["Y", "8a", 0, 0, 0], ["Sc", "24d", 0.2804, 0, 0.25], ["O", "48e", 0.1022, 0.1484, 0.6318]], "relaxed_in": "r²SCAN", "starting_structure": "an ordered model of a disordered alloy, made by putting other elements into a structure from the Materials Project or the Crystallography Open Database and relaxing it with the learned potential PET-OMat"}, "ground_state": {"method": "r²SCAN", "program": "dft", "energy_above_hull_meV_per_atom": 33, "band_gap_eV": 4.18, "magnetic_order": "none"}, "notes_on_the_results": {"notes": ["With 2% less and more volume (steps of 0.02 in ln V), and the shape and atoms relaxed, the pressure changes by +3.65 and −3.36 GPa, which is a bulk modulus of 175 GPa.", "The r²SCAN gap changes by +33 meV when squeezed and by −34 meV when stretched, so dE/d ln V is −1.67 eV and dE/dP is 9.5 meV per GPa.", "The least direct gap changes by +36 meV when squeezed and by −39 meV when stretched, so its dE/d ln V is −1.87 eV and its dE/dP is 10.7 meV per GPa."]}, "run_times": {"this_property": ["r²SCAN relaxation in a fixed cell, 3 runs (40 atoms, 5×5×5 k-mesh): from 13 s (1 step) to 23 s (3 steps) on 16 vCPUs (AMD EPYC), summing to 55 s.", "r²SCAN single point with band energies, 3 runs (40 atoms, 3×3×3 k-mesh, bands at 8 k-points): 6 to 8 s each on 16 vCPUs (AMD EPYC), summing to 22 s.", "Together these used 21 vCPU-minutes."]}}